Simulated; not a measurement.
{"formula": "Ba2AgO2F", "space_group": "R-3m", "property": "electronic permittivity and Born charges", "method": {"name": "HSE06 perturbation theory, with the ions held, on the structure from r²SCAN", "program": "dft", "known_error": "In our tests of HSE06 on 19 crystals without moments, the electronic permittivity was typically 2% from the measured one, and at worst 35% too low."}, "notes": ["The indices and the reflectance, at normal incidence, hold well below the gap and above the vibrations, and the polarisability is by Clausius and Mossotti's relation. A single permittivity is a mean over directions, and the single index and the reflectance follow from the mean electronic permittivity. The principal indices are listed lowest first, and the birefringence is their spread.", "Tensors have x along a and y in the plane of a and b, and a Born tensor is that of the atom at its site's listed position, with a row for each direction of the field.", "The structure's stability wasn't tested in HSE06.", "The remaining notes are on the crystal's structure and ground state.", "r²SCAN puts Cu's and Ag's filled d levels too high, so such a compound's gap is typically 0.8 to 1.5 eV too narrow, and can close."], "structure": {"cell": {"a": 4.186, "c": 26.774}, "sites": [["Ag", "3a", 0, 0, 0], ["Ba", "6c", 0, 0, 0.2297], ["O", "6c", 0, 0, 0.0757], ["F", "3b", 0, 0, 0.5]], "relaxed_in": "r²SCAN", "starting_structure": "a calculated one from the Alexandria database"}, "values": {"electronic_permittivity": 3.22, "refractive_index": 1.8, "principal_refractive_indices": [1.751, 1.817, 1.817], "birefringence": 0.066, "reflectance_below_the_gap": 0.081, "electronic_polarisability_Å3_per_formula_unit": 13.8, "electronic_permittivity_tensor": [[3.3, 0, 0], [0, 3.3, 0], [0, 0, 3.07]], "born_charges_e": [{"site": "Ag", "mean": 0.33, "tensor": [[-0.21, 0, 0], [0, -0.21, 0], [0, 0, 1.4]]}, {"site": "Ba", "mean": 2.66, "tensor": [[2.9, 0, 0], [0, 2.9, 0], [0, 0, 2.17]]}, {"site": "O", "mean": -2.07, "tensor": [[-2.09, 0, 0], [0, -2.09, 0], [0, 0, -2.04]]}, {"site": "F", "mean": -1.5, "tensor": [[-1.42, 0, 0], [0, -1.42, 0], [0, 0, -1.66]]}]}, "ground_state": {"method": "r²SCAN", "program": "dft", "energy_above_hull_meV_per_atom": 50, "magnetic_order": "none"}, "run_times": {"this_property": ["HSE06 single point (6 atoms, 25 k-points): 5 s on 16 vCPUs (Intel Xeon).", "HSE06 DFPT permittivity and Born charges with their ground state (6 atoms, 25 k-points, further k-points of its own for the field's response): 25 s on 16 vCPUs (Intel Xeon).", "Together these used 8.0 vCPU-minutes."]}}